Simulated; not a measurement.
{"formula": "LaFeO3", "space_group": "R-3c", "property": "relaxed structure and formation energy", "method": {"name": "r²SCAN+U (U = 2.5 eV on Fe)", "program": "dft", "known_error": "On oxides and halides with a U in our tests, it missed measured formation enthalpies by 0.03 eV per atom and volumes by 1% on average. Its competing phases and elements may have used any of our builds. Put on one zero, their energies agreed within 0.13 meV per atom in nine of ten, but about one magnetic run in fifty ended in another state."}, "notes": ["A learned potential took the relaxation's first steps, and DFT finished it. No distortion of lower symmetry was looked for, except any that an order of spins or orbitals brings, so the crystal may be unstable against one.", "The hull is built from a list of measured and predicted phases of these elements, in the same method. Most of those were relaxed by a learned potential and then loosely by DFT, which in a few left the potential's cell as it was.", "The energies of the metals with a U, and of O₂, F₂ and Cl₂, each have a shift that is fitted to measured formation enthalpies.", "The formation energy is relative to double hcp La, Fe's fitted energy and O₂'s fitted energy.", "A real form can lie above another if it is made at high pressure or temperature. DFT can also misrank two forms, as r²SCAN puts rutile above anatase, and hcp Co above bcc.", "In our tests on oxides, the gap in r²SCAN with a U missed measured ones by 0.5 eV on average, and was about as often too wide as too narrow.", "r²SCAN+U can choose the wrong magnetic order, or give one to a crystal that really has none."], "values": {"formation_energy_eV_per_atom": -2.842, "energy_above_hull_meV_per_atom": 6, "band_gap_eV": 2.76, "gap_is_direct": true, "least_direct_gap_eV": 2.76, "density_g_per_cm3": 6.63, "volume_Å3_per_atom": 12.16, "magnetic_order": "antiferromagnetic", "kind_of_order_is_decided_in_this_method": true, "net_moment_μB_per_formula_unit": 0.0, "dimensions_of_bonding": 3, "is_polar": false, "nearest_neighbours_Å": {"Fe–O": 2.0, "La–O": 2.41}, "neighbours": {"La": "9 O (3 at 2.41 and 6 at 2.79 Å) [3 more O at 3.19 Å]", "Fe": "6 O at 2.00 Å [FeO₆ octahedron]", "O": "2 Fe at 2.00 Å (158° apart) and 3 La (1 at 2.41 and 2 at 2.79 Å)"}, "shortest_distances_of_other_pairs_Å": {"La–Fe": 3.36, "La–La": 3.93, "Fe–Fe": 3.93}, "lowest_mixture_of_other_formulas": [{"formula": "La3FeO6", "space_group": "Cmc2_1", "share_of_atoms": 0.667, "formation_energy_eV_per_atom": -3.3, "structure_is_from": "the Materials Project"}, {"formula": "Fe2O3", "space_group": "R-3c", "share_of_atoms": 0.333, "formation_energy_eV_per_atom": -1.703, "structure_is_from": "the Materials Project"}], "energy_above_that_mixture_meV_per_atom": -74}, "measured": ["Measured at 1270 K: a = 5.629 Å and c = 13.683 Å (Dixon et al., Journal of Solid State Chemistry, 2015; COD 1561808). That crystal was hot, and may have another form when cold. The relaxed one has no thermal expansion. The relaxed volume is 2.8% smaller. In the measured cell, the relaxed fractional coordinates put every atom within 0.07 Å of its measured place.", "The measured melting point is 2163 ± 30 K, in air, by a rod-melting technique (quoted by Povoden-Karadeniz et al., Journal of Phase Equilibria and Diffusion, 2009).", "Measured on LaFeO3 (orthorhombic, Pnma): density 6.63 g/cm³.", "Measured on LaFeO3 (Pnma): formation enthalpy -1351 kJ/mol (compiled experimental thermochemistry).", "Measured on LaFeO3 (Pnma): formation enthalpy -1374 kJ/mol (298 K).", "Measured on LaFeO3 (orthorhombic perovskite, Pnma): saturation moment per atom 0.0088 μB (single crystal, in a saturating field, weak ferromagnetic moment of canted antiferromagnet, bulk).", "Measured on LaFeO3 (orthorhombic perovskite, Pnma): saturation moment per atom 0.0088 μB (single crystal, in a saturating field, weak ferromagnetic moment of canted antiferromagnet).", "Measured on LaFeO3 (Pnma): volume 12.11 Å³/atom (diffraction).", "Measured on LaFeO3 (Pnma): volume 12.10 Å³/atom (50 K, diffraction)."], "structure": {"cell": {"a": 5.596, "c": 13.454}, "sites": [["La", "6a", 0, 0, 0.25], ["Fe", "6b", 0, 0, 0], ["O", "18e", 0.4301, 0, 0.25]], "relaxed_in": "r²SCAN+U (U = 2.5 eV on Fe)", "before_relaxation": {"source": "a measured one from the Crystallography Open Database", "space_group": "R-3c", "cell": {"a": 5.629, "c": 13.683}, "sites": [["La", "6a", 0, 0, 0.25], ["Fe", "6b", 0, 0, 0], ["O", "18e", 0.4421, 0, 0.25]]}}, "notes_on_the_results": {"notes": ["Through its 9 O, La shares faces with 2 Fe, edges with 6 La and 6 Fe, and corners with 6 La. Through its 6 O, Fe shares faces with 2 La, edges with 6 La, and corners with 6 Fe (Fe–O–Fe 158°).", "The crystal lies 6 meV per atom above another structure of this formula, a measured one (COD 1561805) in space group Pnma. That structure has a formation energy of −2.848 eV per atom and 12.2 Å³ per atom, and is listed with 20 atoms in its primitive cell. On its own mesh of k-points, that structure's gap is 2.8 eV in r²SCAN+U (a full calculation may find another magnetic order, and a gap that differs by about 1 eV).", "The relaxed crystal is itself among the listed phases, and the Materials Project or the COD lists a sample in its space group.", "Occupations of the d shells' natural orbitals, out of 1 for each spin, with U = 2.5 eV on Fe: Fe, majority 1.00 × 3, 0.99 × 2 and minority 0.28 × 2, 0.09 × 3.", "The band gap is direct, at the zone-boundary point k = (0.5, 0, 0.5). Here k is in the reciprocal axes of the conventional cell."]}, "run_times": {"relaxation_and_ground_state": ["The learned potential PET-OMat, first guess at the structure, which DFT may not use (10 atoms): 12 s on 4 vCPUs (AMD EPYC).", "r²SCAN+U single point, 11 runs: from 5 s (10 atoms, 4×4×4 k-mesh, light settings) to 17 s (10 atoms, 7×7×7 k-mesh, spin-polarised) on 4 vCPUs (AMD EPYC), summing to 1.9 min.", "r²SCAN+U relaxation, 2 runs (10 atoms, 4×4×4 k-mesh, spin-polarised, 5 steps): 12 to 17 s each on 4 vCPUs (AMD EPYC).", "r²SCAN+U single point with band energies, 2 runs (10 atoms, 7×7×7 k-mesh, spin-polarised): 8 s (bands at 48 k-points) and 9 s (bands at 89 k-points) on 16 vCPUs (AMD EPYC).", "Together these used 15 vCPU-minutes."]}}